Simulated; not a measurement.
{"formula": "Y3Ni4In4", "space_group": "Immm", "property": "relaxed structure and formation energy", "method": {"name": "r²SCAN", "program": "dft", "known_error": "On alloys and other crystals with few anions or none in our tests, it missed measured formation enthalpies by 0.05 eV per atom and volumes by 1.5% on average. Its competing phases and elements may have used any of our builds. Put on one zero, their energies agreed within 0.13 meV per atom in nine of ten, but about one magnetic run in fifty ended in another state."}, "notes": ["The hull is built from a list of measured and predicted phases of these elements, in the same method. Most of those were relaxed by a learned potential and then loosely by DFT, which in a few left the potential's cell as it was.", "In our tests the cohesive energies of 22 transition metals missed by 0.4 eV per atom on average, and a compound carries its elements' errors in proportion.", "The states at the Fermi level are averaged over about 0.1 eV.", "A label such as Y1 counts that element's sites, in the structure's order.", "The formation energy is relative to hcp Y (ferromagnetic in r²SCAN, unlike the real metal; the moments lower that metal by about 40 meV per Y atom), ferromagnetic fcc Ni and tetragonal In.", "Our list of phases has no other structure of this formula, so none was compared."], "structure": {"cell": {"a": 3.885, "b": 7.72, "c": 14.409}, "sites": [["Y", "2a", 0, 0, 0], ["Y", "4j", 0.5, 0, 0.3841], ["Ni", "4h", 0, 0.1788, 0.5], ["Ni", "4i", 0, 0, 0.2308], ["In", "8l", 0, 0.3057, 0.3316]], "relaxed_in": "r²SCAN", "before_relaxation": {"source": "a guess, made by putting other elements into a known structure and scaling its cell", "space_group": "Immm", "cell": {"a": 4.278, "b": 7.267, "c": 14.566}, "sites": [["Y", "2a", 0, 0, 0], ["Y", "4j", 0.5, 0, 0.3734], ["Ni", "4h", 0, 0.1981, 0.5], ["Ni", "4i", 0, 0, 0.2129], ["In", "8l", 0, 0.3011, 0.3271]]}}, "values": {"formation_energy_eV_per_atom": -0.419, "energy_above_hull_meV_per_atom": 98, "cohesive_energy_eV_per_atom": 4.11, "band_gap_eV": 0.0, "states_at_fermi_level_per_eV_per_atom": 0.67, "unenhanced_sommerfeld_coefficient_mJ_per_K2_per_mol_of_atoms": 1.58, "density_g_per_cm3": 7.38, "volume_Å3_per_atom": 19.64, "magnetic_order": "none", "dimensions_of_bonding": 3, "is_polar": false, "nearest_neighbours_Å": {"Ni–In": 2.61, "Y–Ni": 2.91}, "neighbours": {"Y1": "6 Ni (4 at 3.15 and 2 at 3.33 Å) and 8 In at 3.45 Å", "Y2": "6 Ni (4 at 2.91 and 2 at 2.94 Å), 6 In (4 at 3.15 and 2 at 3.45 Å) and 1 Y at 3.34 Å", "Ni1": "2 In at 2.62 Å, 1 Ni at 2.76 Å and 6 Y (4 at 2.91 and 2 at 3.15 Å)", "Ni2": "6 In (4 at 2.61 and 2 at 2.77 Å) and 3 Y (2 at 2.94 and 1 at 3.33 Å)", "In": "4 Ni (2 at 2.61, 1 at 2.62 and 1 at 2.77 Å), 3 In (1 at 3.00 and 2 at 3.17 Å) and 5 Y (2 at 3.15 and 3 at 3.45 Å)"}, "lowest_mixture_of_other_formulas": [{"formula": "YNi2In", "space_group": "Pmma", "share_of_atoms": 0.485, "formation_energy_eV_per_atom": -0.466, "structure_is_by_analogy": true}, {"formula": "Y3Ni2In4", "space_group": "P-6", "share_of_atoms": 0.273, "formation_energy_eV_per_atom": -0.593, "structure_is_by_analogy": true}, {"formula": "YNiIn2", "space_group": "Cmcm", "share_of_atoms": 0.242, "formation_energy_eV_per_atom": -0.535, "structure_is_from": "the Materials Project"}], "energy_above_that_mixture_meV_per_atom": 98}, "notes_on_the_results": {"notes": ["DFT reaches this structure both by itself and after a learned potential has taken the relaxation's first steps. No distortion of lower symmetry was looked for, except any that an order of spins or orbitals brings, so the crystal may be unstable against one.", "No lower state came from starting with parallel or opposed spins."]}, "run_times": {"relaxation_and_ground_state": ["The learned potential PET-OMat, first guess at the structure, which DFT may not use (11 atoms): 10 s on 4 vCPUs (AMD EPYC).", "r²SCAN single point, 10 runs (11 atoms): from 7 s (160 k-points, light settings) to 33 s (160 k-points, spin-polarised, light settings) on 4 vCPUs (AMD EPYC), summing to 3.6 min.", "r²SCAN single point, 3 runs (22 atoms, spin-polarised, light settings): from 27 s (120 k-points) to 29 s (80 k-points) on 16 vCPUs (AMD EPYC), summing to 84 s.", "r²SCAN relaxation (11 atoms, 192 k-points, 5 steps): 12 s on 16 vCPUs (AMD EPYC).", "r²SCAN relaxation, 2 runs (11 atoms, 64 k-points): 9 s (2 steps) and 24 s (6 steps) on 4 vCPUs (AMD EPYC).", "r²SCAN single point with band energies (11 atoms, 225 k-points, bands at 193 k-points): 12 s on 16 vCPUs (AMD EPYC).", "Together these used 46 vCPU-minutes."]}}